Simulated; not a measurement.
{"formula": "YCu4Au", "space_group": "F-43m", "property": "surface energy and work function", "of": {"face": "(1 1 0)", "terminations": ["2 Cu, with YCu2Au at 1.25 Å beneath it as cut", "YCu2Au, with 2 Cu at 1.25 Å beneath it as cut"]}, "method": {"name": "r²SCAN on a slab", "program": "dft", "known_error": "In our r²SCAN tests, work functions were 0.2 eV too low on average and up to 0.7 (37 faces of 16 crystals), and five elements' mean surface energies within 21% of measurement; compounds' are untested."}, "notes": ["The surface stress is rough: in our test on one face of a metal, it went from 0.8 to 1.9 N/m with the mesh and the thickness.", "The cut breaks 19.8 Cu–Au (2.93 Å), 19.8 Y–Cu (2.93 Å), 17.0 Cu–Cu (2.48 to 2.52 Å) and 5.7 Y–Au (3.06 Å) bonds per nm², for the two new faces together.", "The slab's two sides differ, so its energy and stress are their means, and any pair of numbers is in the order of the terminations.", "The slab is bare and stoichiometric. A learned potential (PET-OMat) chose its cut and starting positions, from which r²SCAN relaxed it, with its middle held. A reconstruction may have been missed, and no other thickness was tried.", "The values leave out spin–orbit coupling."], "values": {"mean_surface_energy_J_per_m2": 1.63, "work_function_eV": [4.3, 3.39], "mean_tensile_surface_stress_averaged_over_directions_N_per_m": 1.3, "outer_atoms_move_out_from_slab_middle_A": [{"Cu": -0.12}, {"Y": -0.04, "Cu": -0.07, "Au": -0.25}]}, "structure": {"cell": {"a": 7.068}, "sites": [["Y", "4a", 0, 0, 0], ["Cu", "16e", 0.624, 0.624, 0.624], ["Au", "4c", 0.25, 0.25, 0.25]], "relaxed_in": "r²SCAN", "starting_structure": "a calculated one from the Open Quantum Materials Database", "slab": {"atoms": 30, "thickness_A": 12.5, "surface_cell": {"a": 5.0, "b": 7.07, "gamma": 90.0}}}, "ground_state": {"method": "r²SCAN", "program": "dft", "energy_above_hull_meV_per_atom": 0, "magnetic_order": "none"}, "notes_on_the_results": {"notes": ["Another cut of this face gives 1.64 J/m²."]}, "run_times": {"this_property": ["The learned potential PET-OMat, first guess at the structure, which DFT may not use (6 atoms): 10 s on 4 vCPUs (Intel Xeon).", "The learned potential PET-OMat, screening and relaxations of candidate slabs, 3 runs (at most 112 atoms): from 58 s (1 face) to 3.0 min (7 faces) on 16 vCPUs (AMD EPYC), summing to 5.0 min.", "r²SCAN relaxation in a fixed cell, 7 runs (cell with vacuum): from 14 s (24 atoms, 64 k-points, 4 steps) to 98 s (48 atoms, 32 k-points, 4 steps) on 16 vCPUs, summing to 5.2 min.", "r²SCAN single point, 9 runs: from 13 s (24 atoms, 121 k-points, cell with vacuum) to 1.7 min (48 atoms, 64 k-points, cell with vacuum) on 16 vCPUs, summing to 8.2 min.", "r²SCAN single point, 3 runs (6 atoms): from 49 s (1,936 k-points) to 1.7 min (2,288 k-points) on 4 vCPUs (AMD EPYC), summing to 3.4 min.", "Together these used 5.1 vCPU-hours.", "These runs were for 7 cuts of its faces together."]}}